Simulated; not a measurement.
{"step": "CH3C(O)CHC(O)O* → CH3C(O)CHCO* + O*", "face": "Cu(111)", "about": "Part of a network of reactions for the thermal atomic layer deposition of Cu on itself. The slab was cut from the crystal at rev-vdW-DF2's lattice (a = 3.608 Å), and is 6.2 Å thick, with its lowest 50% of atoms held. In rev-vdW-DF2's tests of this slab with Cl, CO and an adatom, a finer k-mesh than the energies' moved an energy of adsorption by up to 0.02 eV (1.4%), a wider cell (where the site was the same) by 0.03 eV (2.2%), and more held layers by 0.04 eV (3.0%), where the percentages are of those energies' mean size.", "method": "Plane-wave PAW DFT in our DFT code. rev-vdW-DF2 made the structures and vibrations, from starts that learned potentials proposed, and r²SCAN+rVV10, optB88-vdW and RPBE are single points on those structures. optB88-vdW is close kin to rev-vdW-DF2, so their agreement shows little, and RPBE has no dispersion, so it binds large fragments too weakly. A star marks what is adsorbed. Each fragment is alone in its cell on a clean face, where a film that grows is crowded and rough. Energies are electronic, with no zero-point energy unless they say so. The slab is Cu64, with its lowest 32 atoms held, in a cell of 0.90 nm² by 25 Å, with a dipole correction. Its k-mesh is 2×2 shifted for structures and 4×4 shifted for energies, which are extrapolated from a Gaussian smearing of 0.2 eV. Each energy had a search for lower electronic states. rev-vdW-DF2's also tested for a magnet, and the other methods have spin only where it found one. Wavenumbers are with the slab held still, so by the reduced mass the stretch of a bond to one of its atoms is too low, by up to about half where that atom is much the lighter. Reactants and products are each at their lowest found, and apart, from runs that aren't among those timed here. Atoms count as bonded within 1.22 times the sum of their covalent radii plus 0.1 Å, and hollows of different stacking aren't told apart.", "search": "The learned potential PET-MAD began 18 scans and 40 guesses with the bonds half made, and refined the lowest, which it also tried at 24 other places. Another learned potential climbed from 32 copies of the lowest tops. DFT tried 3 of the lowest paths, and a lower one may exist. Moves between sites and conformers are taken to be faster than the step. One calculator jumped between all these structures, which is the likely cause of any warning on its trajectory's energy.", "known_errors": ["Against 15 barriers of small molecules on Ru, Rh, Ir and NiAl, derived from measurements (three are those of functionals that match molecular beams, one of them RPBE), the mean absolute error was 0.41 eV (46% of the mean size) in rev-vdW-DF2, 0.50 (55%) in r²SCAN+rVV10, 0.35 (39%) in optB88-vdW and 0.16 (18%) in RPBE. On average rev-vdW-DF2 put the 7 from the gas 0.56 eV (77%) too low, the 5 splittings on the surface 0.29 eV (31%) too low and the 3 recombinations 0.28 eV (22%) too high. In rev-vdW-DF2, 29 differences between them of over 0.2 eV (0.87 on average) were 58% off, and 86% had the right sign. So rev-vdW-DF2 missed our pass mark (0.2 eV and 25%, with differences under 50% off and 85% right in sign). RPBE met it. Trends between faces are barely tested. No measured case had a halogen, a precursor or a large ligand, or was on Mo or a silicide.", "A random 162 steps were searched again on PET-MAD alone, about three times as hard and from another seed. In rev-vdW-DF2 its top was over 0.1 eV lower (about 14% of a typical barrier) in 24, and that much higher in 11. Only 10 of the lower ones were converged saddles that lead to the products, and those were at most 0.5 eV lower.", "As a test of the program alone, VASP made r²SCAN+rVV10 single points on the same structures for 1099 steps of smaller fragments without spin. Its barriers differed from our DFT code's by a mean 0.004 eV (0.6% of their mean size), and by at most 0.03."], "outcome": "The top is a saddle that was converged on DFT's forces, with a negative curvature along its mode. DFT relaxations from its two sides gave the structures before and after it. Those could stop at 0.05 eV/Å, so either may be a shelf and no true minimum.", "top_above_the_reactants_eV": {"rev-vdW-DF2": 1.21, "r²SCAN+rVV10": 1.42, "optB88-vdW": 1.13, "RPBE": 0.87, "range": "0.55 eV, 48% of their mean size (0.29 eV without RPBE)"}, "reaction_energy_eV": {"rev-vdW-DF2": 0.88, "r²SCAN+rVV10": 0.89, "optB88-vdW": 0.86, "RPBE": 0.78, "range": "0.11 eV, 13% of their mean size (0.03 eV without RPBE)", "signs": "agree"}, "rates": {"about": "By transition-state theory, at kT/h over the highest in free energy of the top and the two sides, with no tunnelling, diffusion or count of equivalent paths. Where two fragments meet, a constant is per site, and is to be multiplied by both coverages. The adsorbate's atoms vibrate harmonically on a rigid slab, with imaginary modes and those under 50 cm⁻¹ raised to that, which understates the entropy of what is loosely bound.", "°C": [200, 300, 400], "forward": {"rev-vdW-DF2_zero_point_change_to_the_top_eV": -0.06, "rev-vdW-DF2_prefactor_over_the_top_at_300_°C_per_s": "2.6e+13", "log10_rate_constant_per_s": {"rev-vdW-DF2": [1.1, 3.3, 4.9], "r²SCAN+rVV10": [-1.1, 1.5, 3.4], "optB88-vdW": [1.9, 4.0, 5.5], "RPBE": [4.8, 6.4, 7.5], "range": [5.9, 4.9, 4.1], "range_without_RPBE": [3.0, 2.5, 2.1]}}, "backward": {"rev-vdW-DF2_zero_point_change_to_the_top_eV": -0.01, "rev-vdW-DF2_prefactor_over_the_top_at_300_°C_per_s": "2.1e+13", "log10_rate_constant_per_s": {"rev-vdW-DF2": [9.8, 10.5, 10.9], "r²SCAN+rVV10": [7.7, 8.8, 9.5], "optB88-vdW": [10.4, 11.0, 11.4], "RPBE": [12.5, 12.6, 12.8], "range": [4.8, 3.8, 3.3], "range_without_RPBE": [2.7, 2.2, 1.9]}}}, "in_rev-vdW-DF2": {"apart": {"CH3C(O)CHC(O)O*": "O to 1 Cu (×3); C to 1 Cu", "CH3C(O)CHCO*": "O to 1 Cu (×2); C to 2 Cu", "O*": "O to 3 Cu"}, "along_the_path": {"before": {"eV_against_the_top_on_the_structures_mesh": -1.23, "parting_C9–O10_Å": 1.38, "bonded": "O to 3 Cu (×2)"}, "top": {"eV_against_the_top_on_the_structures_mesh": 0.0, "parting_C9–O10_Å": 2.48, "bonded": "O to 1 Cu; O to 3 Cu"}, "after": {"eV_against_the_top_on_the_structures_mesh": -0.02, "parting_C9–O10_Å": 2.88, "bonded": "O to 1 Cu; O to 3 Cu"}}, "at_the_top": {"bonds_to_the_slab_Å": {"O6–Cu(s)": [2.11], "O10–Cu(s)": [1.91, 1.91, 1.92]}, "own_bonds_Å": {"C1–C5": 1.5, "C5–O6": 1.26, "C5–C7": 1.43, "C7–C9": 1.35, "C9–O11": 1.16}, "bader_charge_e": -1.02, "bader_charges_e": {"C1": -0.0, "C5": 0.88, "O6": -1.15, "C7": 0.1, "C9": 1.01, "O10": -0.98, "O11": -1.05}, "work_function_eV": {"clean": 5.02, "with_it": 3.85}, "d_band_centre_of_the_bonded_atoms_when_clean_eV": -2.44, "largest_move_of_a_slab_atom_Å": 0.13, "wavenumbers_cm-1": "56i 26 46 80 96 123 126 147 185 332 368 376 395 458 506 531 598 616 897 977 992 1084 1155 1335 1384 1413 1444 1498 2119 2885 2990 3047 3083", "structure_Å": "C1 0.00 0.00 3.35; H2 -1.08 -0.19 3.23; H3 0.22 0.34 4.37; H4 0.27 0.81 2.64; C5 0.78 -1.22 2.97; O6 0.43 -1.88 1.95; C7 1.90 -1.59 3.76; H8 2.13 -1.04 4.68; C9 2.76 -2.60 3.51; O10 3.45 -2.09 1.18; O11 3.49 -3.49 3.57; Cu(s) -0.37 -1.32 0.08; Cu(s) 4.82 -1.30 0.10; Cu(s) 3.48 -3.63 0.06; Cu(s) 2.18 -1.27 0.02"}}, "run_times": ["a search for a fragment's poses with the learned potential PET-MAD (75 atoms): 520 s on 16 vCPUs (Intel Xeon).", "a search for a step's saddles with the learned potential PET-MAD (75 atoms): 1,531 s on 16 vCPUs (AMD EPYC).", "rev-vdW-DF2 search for a saddle and its ends in our DFT code, with the learned potential PET-MAD choosing the steps, 2 runs (75 atoms): 304 to 2,256 s each on 16 vCPUs (Intel Xeon).", "rev-vdW-DF2 relaxation of a slab in our DFT code (64 atoms): 33 s on 16 vCPUs (AMD EPYC).", "rev-vdW-DF2 single point on a slab in our DFT code, with a search for lower electronic states, 3 runs (64 to 75 atoms): 22 to 418 s each on 16 vCPUs (AMD EPYC).", "r²SCAN+rVV10 single point on a slab in our DFT code, with a search for lower electronic states, 2 runs (64 to 75 atoms): 210 to 226 s each on 16 vCPUs (AMD EPYC).", "optB88-vdW single point on a slab in our DFT code, with a search for lower electronic states, 2 runs (64 to 75 atoms): 73 to 98 s each on 16 vCPUs (AMD EPYC, Intel Xeon).", "RPBE single point on a slab in our DFT code, with a search for lower electronic states, 2 runs (64 to 75 atoms): 50 to 72 s each on 16 vCPUs (AMD EPYC, Intel Xeon).", "searches for saddles and their ends with a learned potential, and not DFT (75 atoms): 25 s on one shared H100.", "rev-vdW-DF2 force constants of an adsorbate by finite differences in our DFT code, 2 runs (75 atoms): 504 to 979 s each on 16 vCPUs (AMD EPYC, Intel Xeon)."]}